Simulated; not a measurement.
{"formula": "KPr(SeO4)2", "space_group": "P2_1/c", "property": "band gap", "method": {"name": "HSE06, without phonons or spin–orbit coupling", "program": "our DFT code", "known_error": "In our tests on crystals other than halides to which it gave 4 to 6 eV, HSE06 missed 14 measured band gaps by 0.4 eV on average, nearly always too narrow, and 28 edges of absorption by as much, either way."}, "notes": ["Real 4f levels can lie within the gap, and absorb light below it.", "The remaining notes are on the crystal's structure and ground state.", "Pr is calculated as trivalent, with its 4f electrons held in the core, so their moment and levels are left out. Its PAW file is pslibrary's, regenerated with an added f projector that was set by agreement with VASP.", "Pr's filled 4f level can really lie above the anions' bands, and narrow the gap greatly. Pr₂O₃'s measured optical gap is 3.9 eV (quoted by Boust et al., arXiv:2110.00400), while in our test HSE06 gave 5.3 with Pr's 4f shell frozen."], "values": {"band_gap_eV": 5.88, "gap_type": "direct", "valence_top_at": "Γ", "conduction_bottom_at": "Γ", "least_direct_gap_eV": 5.88}, "structure": {"cell": {"a": 8.755, "b": 7.396, "c": 11.131, "beta": 91.66}, "sites": [["K", "4e", 0.066, 0.1439, 0.3414], ["Pr", "4e", 0.4421, 0.6662, 0.652], ["Se", "4e", 0.2162, 0.6581, 0.4102], ["Se", "4e", 0.3075, 0.1636, 0.6078], ["O", "4e", 0.0871, 0.5166, 0.3646], ["O", "4e", 0.1238, 0.1465, 0.6027], ["O", "4e", 0.1916, 0.7463, 0.0423], ["O", "4e", 0.2468, 0.6839, 0.8088], ["O", "4e", 0.3608, 0.1601, 0.1937], ["O", "4e", 0.3813, 0.5521, 0.443], ["O", "4e", 0.3749, 0.168, 0.4721], ["O", "4e", 0.3969, 0.5001, 0.1859]], "relaxed_in": "r²SCAN", "starting_structure": "a measured one from the Crystallography Open Database"}, "ground_state": {"method": "r²SCAN", "program": "our DFT code", "energy_above_hull_meV_per_atom": 0, "band_gap_eV": 4.56, "magnetic_order_without_4f_moments": "none"}, "run_times": {"this_property": ["Our DFT code, HSE06 single point with band energies (48 atoms, 8 k-points, bands at 4 k-points): 3.7 min on 32 vCPUs (AMD EPYC)."]}}